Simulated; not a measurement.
{"formula": "Sr2(CN2)BrCl", "space_group": "Cm", "property": "effective masses", "method": {"name": "r²SCAN without spin–orbit coupling or phonons, as the bare bands' conductivity masses, averaged over each edge's carriers at 300 K", "program": "The DFT code and BoltzTraP2 26.3.1", "known_error": "We have no test on bands as narrow as its holes', whose masses depend strongly on the functional, and whose real carriers often hop as small polarons, while in our tests the electrons' masses of 12 semiconductors were 8% off HSE06's."}, "notes": ["A carrier's mass is the harmonic mean over directions.", "The distance to the next band is the least at one k-point, among the states within 0.1 eV of the edge.", "Coordinates of k are in the reciprocal axes of the conventional cell.", "The remaining notes are on the crystal's structure and ground state.", "The gap in r²SCAN is typically 20 to 30% too narrow, by our tests."], "values": {"electron_mass_mₑ": 0.47, "electron_masses_by_direction_mₑ": {"along b": 0.39, "at 2° from [101]": 0.47, "at 18° from [10−1]": 0.6}, "electron_density_of_states_mass_mₑ": 0.47, "effective_density_of_conduction_states_at_300_K_per_cm3": 8.1e+18, "conduction_bottom_at": "Γ", "distance_to_the_next_conduction_band_eV": 0.63, "hole_mass_mₑ": 3.0, "hole_masses_by_direction_mₑ": {"at 3° from a": 1.2, "along b": 6.7, "at 3° from the normal to the ab plane": 24}, "hole_density_of_states_mass_mₑ": 5.4, "effective_density_of_valence_states_at_300_K_per_cm3": 3.1e+20, "valence_top_at": "zone-boundary point k = (1, 0, −0.5)", "distance_to_the_next_valence_band_eV": 0.02}, "structure": {"cell": {"a": 9.805, "b": 4.303, "c": 7.425, "beta": 97.46}, "sites": [["Sr", "2a", 0, 0, 0], ["Sr", "2a", 0.3644, 0, 0.5591], ["C", "2a", 0.6815, 0, 0.7791], ["N", "2a", 0.5669, 0, 0.8296], ["N", "2a", 0.7963, 0, 0.7292], ["Br", "2a", 0.3099, 0, 0.1336], ["Cl", "2a", 0.0507, 0, 0.4331]], "relaxed_in": "r²SCAN", "starting_structure": "a calculated one from the Open Quantum Materials Database"}, "ground_state": {"method": "r²SCAN", "program": "dft", "energy_above_hull_meV_per_atom": 6, "magnetic_order": "none"}, "run_times": {"this_property": ["r²SCAN single point with band energies, 2 runs (7 atoms, 72 k-points): 9 s (bands at 1 k-point) and 25 s (bands at 105 k-points) on 4 vCPUs (Intel Xeon).", "r²SCAN single point with band energies, 4 runs (7 atoms, 72 k-points): from 7 s (bands at 291 k-points) to 23 s (bands at 320 k-points) on 16 vCPUs, summing to 49 s.", "BoltzTraP2, band interpolation and Boltzmann transport (7 atoms, 3 bands, 614 irreducible k-points): 10 s on 4 vCPUs (AMD EPYC).", "Together these used 16 vCPU-minutes."]}}